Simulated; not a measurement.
{"formula": "ZrMoFe", "space_group": "Amm2", "property": "relaxed structure and formation energy", "method": {"name": "r²SCAN", "program": "dft", "known_error": "On magnetic metals in our tests, it missed measured formation enthalpies by 0.08 eV per atom and volumes by 2% on average. Its competing phases and elements may have used any of our builds. Put on one zero, their energies agreed within 0.13 meV per atom in nine of ten, but about one magnetic run in fifty ended in another state."}, "notes": ["A learned potential took the relaxation's first steps, and DFT finished it. No distortion of lower symmetry was looked for, except any that an order of spins or orbitals brings, so the crystal may be unstable against one.", "The hull is built from a list of measured and predicted phases of these elements, in the same method. Most of those were relaxed by a learned potential and then loosely by DFT, which in a few left the potential's cell as it was.", "In our tests the cohesive energies of 22 transition metals missed by 0.4 eV per atom on average, and a compound carries its elements' errors in proportion.", "The states at the Fermi level are averaged over about 0.1 eV.", "A label such as Zr1 counts that element's sites, in the structure's order.", "The formation energy is relative to ω-Zr (lower in r²SCAN than its usual form), bcc Mo and ferromagnetic bcc Fe.", "Our list of phases has no other structure of this formula, so none was compared.", "The relaxed crystal is itself among the listed phases, one from the Materials Project.", "r²SCAN puts the magnetic metals Cr, Fe and Co too low in energy beside many of their compounds, so one that has been made can seem unstable, most of all where that element is among its competing phases. In our tests, the formation energies of CoSb, Co₂P, Zr₂Co, HfCo₂, FeGe, FeSi and Cr₃Si lay about 0.1 to 0.2 eV per atom above measured ones, but those of Pt's alloys with Cr or Fe (CrPt₃, FePt, FePt₃ and Fe₃Pt) lay about as far below.", "r²SCAN can give a metal moments that are too large, or that the real one lacks, and can choose the wrong order."], "structure": {"cell": {"a": 8.527, "b": 5.201, "c": 8.988}, "sites": [["Zr", "4c", 0.197, 0, 0], ["Zr", "4c", 0.3187, 0, 0.3314], ["Mo", "2a", 0, 0, 0.4967], ["Mo", "2b", 0.5, 0, 0.829], ["Mo", "4d", 0, 0.249, 0.2481], ["Fe", "4c", 0.2601, 0, 0.6629], ["Fe", "4e", 0.5, 0.2475, 0.0753]], "relaxed_in": "r²SCAN", "before_relaxation": {"source": "a calculated one from the Alexandria database", "space_group": "Amm2", "cell": {"a": 8.477, "b": 5.191, "c": 8.991}, "sites": [["Zr", "4c", 0.1981, 0, 0], ["Zr", "4c", 0.3187, 0, 0.3315], ["Mo", "2a", 0, 0, 0.4962], ["Mo", "2b", 0.5, 0, 0.8274], ["Mo", "4d", 0, 0.2496, 0.248], ["Fe", "4c", 0.2636, 0, 0.6615], ["Fe", "4e", 0.5, 0.2477, 0.0755]]}}, "values": {"formation_energy_eV_per_atom": -0.1, "energy_above_hull_meV_per_atom": 65, "cohesive_energy_eV_per_atom": 5.43, "band_gap_eV": 0.0, "states_at_fermi_level_per_eV_per_atom": 0.72, "unenhanced_sommerfeld_coefficient_mJ_per_K2_per_mol_of_atoms": 1.7, "density_g_per_cm3": 8.1, "volume_Å3_per_atom": 16.61, "magnetic_order": "antiferromagnetic", "kind_of_order_is_decided_in_this_method": true, "net_moment_μB_per_formula_unit": 0.0, "dimensions_of_bonding": 3, "is_polar": true, "nearest_neighbours_Å": {"Mo–Fe": 2.53, "Fe–Fe": 2.56, "Mo–Mo": 2.58, "Zr–Fe": 2.96}, "neighbours": {"Zr1": "5 Fe (2 at 2.96, 2 at 3.03 and 1 at 3.08 Å), 7 Mo at 3.01 to 3.11 Å and 4 Zr (1 at 3.15, 2 at 3.18 and 1 at 3.36 Å)", "Zr2": "7 Fe at 2.99 to 3.06 Å, 5 Mo (2 at 3.03 and 3 at 3.10 Å) and 4 Zr (1 at 3.09, 1 at 3.15 and 2 at 3.18 Å)", "Mo1 and Mo3": "4 Mo at 2.58 to 2.61 Å, 2 Fe at 2.67 to 2.69 Å and 6 Zr at 3.08 to 3.11 Å [icosahedron]", "Mo2": "6 Fe (2 at 2.53, 2 at 2.56 and 2 at 2.63 Å) and 6 Zr (2 at 3.01 and 4 at 3.03 Å) [icosahedron]", "Fe1": "4 Mo (1 at 2.53, 1 at 2.67 and 2 at 2.69 Å), 2 Fe at 2.56 Å and 6 Zr at 3.02 to 3.08 Å [icosahedron]", "Fe2": "4 Fe (2 at 2.56, 1 at 2.57 and 1 at 2.63 Å), 2 Mo at 2.56 and 2.63 Å and 6 Zr (2 at 2.96, 2 at 2.99 and 2 at 3.06 Å) [icosahedron]"}, "lowest_mixture_of_other_formulas": [{"formula": "ZrFe2", "space_group": "Fd-3m", "share_of_atoms": 0.5, "formation_energy_eV_per_atom": -0.199, "structure_is_from": "the Materials Project"}, {"formula": "ZrMo2", "space_group": "Fd-3m", "share_of_atoms": 0.5, "formation_energy_eV_per_atom": -0.13, "structure_is_from": "the Materials Project"}], "energy_above_that_mixture_meV_per_atom": 65}, "run_times": {"relaxation_and_ground_state": ["The learned potential PET-OMat, first guess at the structure, which DFT may not use (12 atoms): 10 s on 4 vCPUs (AMD EPYC).", "r²SCAN single point (12 atoms, 48 k-points, spin-polarised): 83 s on 4 vCPUs (Intel Xeon).", "r²SCAN single point (12 atoms, 256 k-points, spin-polarised, light settings): 41 s on 16 vCPUs (Intel Xeon).", "r²SCAN relaxation, 3 runs (spin-polarised, 5 steps): from 48 s (12 atoms, 180 k-points) to 2.0 min (24 atoms, 90 k-points) on 16 vCPUs (Intel Xeon), summing to 4.0 min.", "r²SCAN single point (12 atoms, 256 k-points, light settings): 35 s on 4 vCPUs (Intel Xeon).", "r²SCAN single point, 19 runs (spin-polarised): from 21 s (12 atoms, 256 k-points, light settings) to 1.8 min (24 atoms, 240 k-points) on 16 vCPUs (Intel Xeon), summing to 15 min.", "r²SCAN single point with band energies (24 atoms, 240 k-points, bands at 116 k-points, spin-polarised): 2.8 min on 16 vCPUs (Intel Xeon).", "Together these used 6.0 vCPU-hours."]}}